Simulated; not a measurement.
{"material": "amorphous SiO₂/largely crystalline HfO₂ with an oxide layer of 75% Al and 25% Lu", "family": "dipole layers between amorphous silica and largely crystalline hafnia", "design": {"dopant": "Al", "codopant": "Lu", "share": 25}, "added_cations_1e14_per_cm2": {"Al": 5.44, "Lu": 1.81}, "method": "Learned potentials made this structure. NEP89 quenched the two films, and PET-MAD relaxed them, and then, with every mass set to 25 u, melted the middle of the stack at 5000 K, held it at 3200 K for 4.5 ps, cooled it to 1400 K in 9 ps and then to 100 K, and relaxed it. r²SCAN at 500 eV (PAW, Γ point, dipole correction) then relaxed it for up to 12 steps, towards 0.12 eV/Å. Atoms tagged 0 stayed where the potentials put them, and those tagged 2 moved as one body. The undoped stacks' and crystalline oxides' values were calculated beforehand in the DFT code, with the same PAW files. A threshold shift is the vacuum step of a blank, which is the same stack with a layer of HfO₂, less this stack's.", "check_against_measurements": "This method missed its check: for six elements, differences between mean shifts were 0.32 V off, where 0.25 was allowed and predicting no change gives 0.44. That supports a large change's direction, and not its size. The other quantities are unchecked. Measured with Al alone, in other stacks: +40 mV for each 10¹⁴/cm² (Suarez-Segovia et al., IEEE Electron Device Letters), and +0.12 V for 0.56 nm of its oxide (Zheng et al., IEEE Transactions on Electron Devices, 2022). No measured shift was compared for Lu.", "limits": "There is no silicon channel, gate metal or fixed charge, and the layer was put at the interface by hand. The potentials have no explicit long-range electrostatics. PET-MAD's energies favour large dipoles more than r²SCAN's do, so it probably exaggerates differences between layers. The slab's free faces can set its gap. The melt's height is fixed by an assumed volume for each oxide, which the added thickness mostly repeats.", "note": "This is one small glass. Its step scatters from glass to glass by 0.6 to 1.2 V, depending on the layer, so only the mean of many is a prediction. A state's shares are as the DFT code divides it among the atoms, and another division would give other shares.", "zero_of_the_shifts": "The blank only adds HfO₂ to HfO₂, which should shift nothing, yet its vacuum step lies 0.26 ± 0.05 V from that of the stack with no layer, for an unknown cause. So the zero of these shifts is unsure by about that much, and those from the blank were mostly more negative than the measured ones. This layer's mean shift is negative from the blank and positive from the stack with no layer, so the calculation doesn't show which way it moves a threshold.", "threshold_shift_of_all_cells_V": {"mean": -0.041, "standard_error": 0.077, "cells": 127, "mean_from_the_stack_with_no_layer": 0.223}, "r2SCAN": {"vacuum_step_hafnia_less_silica_eV": -0.837, "slab_gap_eV": 4.149, "highest_filled_state_shares": {"O": 0.94, "Si": 0.0, "Hf": 0.02, "Al": 0.03, "Lu": 0.0}, "lowest_empty_state_shares": {"O": 0.58, "Si": 0.14, "Hf": 0.21, "Al": 0.02, "Lu": 0.04}, "threshold_shift_V": -0.161, "largest_force_left_eV_per_angstrom": 0.071, "dopants": {"Al": {"effective_coordination_number": 4.0, "oxygen_bond_angstrom": 1.796, "share_of_its_oxygens_on_Si": 0.26, "share_of_its_oxygens_on_Hf": 0.58}, "Lu": {"effective_coordination_number": 5.59, "oxygen_bond_angstrom": 2.228, "share_of_its_oxygens_on_Si": 0.42, "share_of_its_oxygens_on_Hf": 0.75}}, "Si_O_Si_bridges": 44, "oxygens_on_one_Si": 8, "O_O_bonds": 0}, "structure_from_the_learned_potentials": {"cell_angstrom": [10.5, 10.5, 29.0], "elements": "O O Si Si Si Si O Si O O O Si O O O O O O O O Si Si Si Si O O O O O O O Si O O O O O O Si O Si O O O Si Si Si Si O O Si Si Si O O O Si O O O O O O Si Si Si O O O O O O Hf O O O Hf O Hf O O Hf Hf O Hf O O O O Hf O Hf Hf O O O O O O O O O O O O O O O O Hf O O Hf Hf O Hf O O O O Hf Hf Hf O Hf Hf Hf Hf O O O O O O Hf O O O O Hf Hf O O Hf O O O O Al Al O Lu O Al Al O Lu O O Al Al O O O", "tags": "01000011111001110101001001000010001001101101101111101111101100010011000011211122222122212221112211222121211111121222211212121221121122211211212111111111111111111111", "positions_angstrom": [[1.488, 1.186, 7.108], [3.792, 1.526, 9.99], [5.208, 3.607, 6.452], [2.001, 6.512, 8.673], [0.108, 1.765, 7.803], [2.524, 10.424, 6.882], [0.271, 3.356, 14.323], [9.856, 3.84, 15.601], [3.934, 0.448, 12.47], [2.595, 4.461, 12.726], [8.421, 2.723, 11.172], [10.142, 4.735, 8.103], [2.964, 9.984, 8.401], [8.528, 7.965, 10.51], [4.542, 9.524, 10.387], [1.787, 1.452, 11.492], [0.076, 7.246, 5.309], [4.829, 5.772, 12.783], [6.92, 10.474, 6.321], [9.972, 0.991, 12.115], [5.449, 0.636, 6.655], [6.545, 5.991, 6.594], [4.018, 4.548, 11.895], [3.738, 6.014, 6.317], [5.057, 3.62, 8.069], [6.719, 4.268, 10.254], [7.717, 6.801, 5.838], [5.443, 2.107, 5.976], [2.614, 6.814, 5.485], [1.752, 9.341, 5.951], [2.069, 7.04, 10.192], [5.653, 4.68, 9.132], [9.348, 0.839, 7.294], [1.266, 7.563, 7.677], [7.833, 0.088, 10.902], [9.539, 5.99, 7.282], [3.376, 6.123, 7.902], [7.823, 1.328, 13.376], [8.978, 6.962, 11.716], [9.103, 8.836, 6.424], [3.82, 9.465, 11.846], [0.269, 1.802, 9.432], [10.342, 3.314, 7.322], [2.544, 0.034, 16.364], [8.295, 4.185, 10.527], [9.23, 7.217, 6.238], [3.421, 1.683, 11.556], [8.336, 1.288, 11.864], [4.369, 4.922, 10.3], [9.013, 4.253, 9.114], [0.437, 0.87, 10.757], [4.172, 0.146, 9.28], [3.917, 7.032, 13.414], [9.001, 5.38, 11.334], [0.036, 7.425, 11.994], [2.21, 9.147, 11.652], [1.594, 7.622, 11.636], [7.96, 9.428, 8.518], [4.152, 8.407, 17.677], [10.27, 9.957, 10.14], [6.523, 4.466, 6.026], [3.907, 4.44, 5.89], [3.986, 0.092, 6.135], [8.664, 9.485, 10.0], [1.427, 7.761, 6.06], [8.323, 10.082, 7.092], [4.327, 2.936, 12.044], [4.558, 8.382, 12.769], [5.176, 6.732, 6.127], [1.083, 5.178, 8.713], [6.45, 5.825, 8.245], [5.37, 0.556, 8.274], [7.592, 1.639, 19.56], [6.89, 4.25, 13.459], [7.539, 4.228, 21.869], [9.348, 8.043, 19.326], [5.795, 9.583, 18.378], [9.25, 5.569, 20.06], [7.54, 8.009, 23.248], [0.544, 6.763, 21.666], [4.04, 4.234, 21.878], [5.79, 5.345, 22.152], [4.038, 8.012, 23.254], [9.218, 0.312, 20.05], [5.79, 0.101, 22.16], [0.54, 4.233, 21.878], [9.289, 1.464, 23.64], [5.725, 2.795, 19.705], [2.289, 1.468, 23.648], [4.039, 2.764, 23.272], [5.79, 1.466, 23.638], [0.6, 7.0, 19.627], [7.537, 7.037, 19.53], [0.449, 5.767, 18.018], [2.29, 9.161, 23.685], [2.29, 3.913, 23.691], [1.977, 2.631, 19.039], [7.5, 0.277, 18.023], [9.286, 3.909, 23.69], [0.542, 9.487, 21.868], [4.032, 1.515, 21.685], [3.808, 5.827, 17.724], [2.288, 6.718, 23.631], [9.418, 10.396, 15.87], [7.538, 1.511, 21.683], [7.614, 3.204, 18.198], [9.522, 7.727, 16.522], [5.709, 5.601, 19.818], [9.386, 5.372, 15.814], [5.814, 4.192, 18.167], [4.077, 3.078, 17.814], [4.028, 6.763, 21.668], [0.592, 1.224, 19.574], [0.542, 8.011, 23.253], [5.792, 9.156, 23.68], [2.29, 0.106, 22.166], [7.54, 9.483, 21.862], [1.558, 5.428, 15.552], [5.75, 8.116, 19.774], [4.038, 9.488, 21.868], [3.784, 1.544, 16.225], [0.539, 2.764, 23.272], [9.148, 9.525, 17.58], [9.291, 6.714, 23.62], [9.297, 4.308, 18.448], [9.29, 5.344, 22.152], [2.289, 5.351, 22.157], [3.941, 6.968, 19.487], [5.852, 0.284, 20.059], [5.793, 3.91, 23.691], [2.16, 8.187, 19.196], [2.394, 0.371, 20.099], [5.788, 6.716, 23.618], [0.541, 1.516, 21.685], [7.54, 2.762, 23.268], [2.32, 5.72, 20.051], [5.27, 1.424, 15.0], [9.288, 9.154, 23.678], [0.056, 3.398, 17.02], [6.684, 2.822, 14.756], [9.291, 0.1, 22.161], [6.004, 3.91, 16.201], [7.538, 6.757, 21.664], [3.932, 1.766, 19.519], [9.595, 2.734, 19.595], [4.489, 0.606, 17.967], [8.625, 2.766, 15.444], [7.296, 8.242, 17.674], [2.076, 9.316, 17.581], [0.404, 6.578, 16.335], [2.692, 3.09, 15.518], [2.203, 4.198, 17.485], [7.914, 7.048, 12.884], [6.857, 5.955, 13.735], [7.948, 6.832, 16.492], [6.782, 6.629, 15.289], [9.749, 1.217, 14.426], [4.025, 6.987, 14.97], [1.766, 7.796, 16.616], [3.459, 7.167, 16.555], [1.91, 4.168, 14.342], [7.678, 5.728, 17.95], [2.397, 6.958, 12.869], [0.539, 10.16, 18.173]]}, "structure_after_r2SCAN": {"cell_angstrom": [10.5, 10.5, 29.0], "elements": "O O Si Si Si Si O Si O O O Si O O O O O O O O Si Si Si Si O O O O O O O Si O O O O O O Si O Si O O O Si Si Si Si O O Si Si Si O O O Si O O O O O O Si Si Si O O O O O O Hf O O O Hf O Hf O O Hf Hf O Hf O O O O Hf O Hf Hf O O O O O O O O O O O O O O O O Hf O O Hf Hf O Hf O O O O Hf Hf Hf O Hf Hf Hf Hf O O O O O O Hf O O O O Hf Hf O O Hf O O O O Al Al O Lu O Al Al O Lu O O Al Al O O O", "tags": "01000011111001110101001001000010001001101101101111101111101100010011000011211122222122212221112211222121211111121222211212121221121122211211212111111111111111111111", "positions_angstrom": [[1.488, 1.186, 7.108], [3.787, 1.534, 9.964], [5.208, 3.607, 6.452], [2.001, 6.512, 8.673], [0.108, 1.765, 7.803], [2.524, 10.424, 6.882], [0.404, 3.345, 14.188], [9.989, 3.852, 15.451], [3.946, 0.469, 12.452], [2.64, 4.475, 12.608], [8.442, 2.675, 11.123], [10.142, 4.735, 8.103], [2.964, 9.984, 8.401], [8.642, 7.908, 10.413], [4.563, 9.535, 10.377], [1.81, 1.471, 11.472], [0.076, 7.246, 5.309], [4.892, 5.774, 12.697], [6.92, 10.474, 6.321], [10.015, 0.956, 12.066], [5.449, 0.636, 6.655], [6.545, 5.991, 6.594], [4.074, 4.555, 11.829], [3.738, 6.014, 6.317], [5.057, 3.62, 8.069], [6.726, 4.256, 10.248], [7.717, 6.801, 5.838], [5.443, 2.107, 5.976], [2.614, 6.814, 5.485], [1.752, 9.341, 5.951], [2.099, 7.048, 10.183], [5.653, 4.68, 9.132], [9.348, 0.839, 7.294], [1.266, 7.563, 7.677], [7.888, 0.028, 10.892], [9.539, 5.99, 7.282], [3.376, 6.123, 7.902], [7.892, 1.28, 13.347], [9.033, 6.933, 11.661], [9.103, 8.836, 6.424], [3.844, 9.483, 11.835], [0.282, 1.812, 9.424], [10.342, 3.314, 7.322], [2.718, 0.028, 16.251], [8.303, 4.161, 10.527], [9.23, 7.217, 6.238], [3.445, 1.704, 11.532], [8.38, 1.248, 11.832], [4.378, 4.947, 10.246], [9.002, 4.257, 9.103], [0.482, 0.858, 10.722], [4.172, 0.146, 9.28], [3.998, 7.036, 13.34], [9.057, 5.336, 11.333], [0.079, 7.409, 11.988], [2.23, 9.16, 11.649], [1.634, 7.627, 11.63], [7.96, 9.428, 8.518], [4.254, 8.438, 17.546], [10.324, 9.946, 10.085], [6.523, 4.466, 6.026], [3.907, 4.44, 5.89], [3.986, 0.092, 6.135], [8.722, 9.452, 9.967], [1.427, 7.761, 6.06], [8.323, 10.082, 7.092], [4.389, 2.945, 11.985], [4.617, 8.396, 12.712], [5.176, 6.732, 6.127], [1.083, 5.178, 8.713], [6.45, 5.825, 8.245], [5.37, 0.556, 8.274], [7.758, 1.57, 19.408], [6.965, 4.247, 13.316], [7.72, 4.129, 21.708], [9.515, 7.969, 19.213], [5.957, 9.535, 18.236], [9.436, 5.485, 19.912], [7.721, 7.91, 23.087], [0.726, 6.663, 21.505], [4.221, 4.135, 21.717], [5.971, 5.246, 21.991], [4.219, 7.913, 23.093], [9.388, 0.211, 19.856], [5.971, 0.002, 22.0], [0.721, 4.134, 21.717], [9.47, 1.364, 23.48], [5.898, 2.722, 19.578], [2.47, 1.369, 23.487], [4.22, 2.665, 23.111], [5.971, 1.366, 23.477], [0.761, 6.931, 19.488], [7.688, 6.968, 19.387], [0.608, 5.725, 17.867], [2.471, 9.061, 23.524], [2.471, 3.814, 23.53], [2.12, 2.561, 18.869], [7.647, 0.225, 17.871], [9.467, 3.809, 23.529], [0.724, 9.388, 21.707], [4.213, 1.416, 21.524], [3.966, 5.828, 17.593], [2.469, 6.619, 23.47], [9.584, 10.386, 15.811], [7.719, 1.411, 21.522], [7.775, 3.145, 18.065], [9.692, 7.706, 16.422], [5.904, 5.53, 19.672], [9.538, 5.389, 15.64], [5.986, 4.129, 18.058], [4.228, 3.07, 17.712], [4.209, 6.664, 21.507], [0.77, 1.149, 19.42], [0.723, 7.911, 23.092], [5.973, 9.057, 23.519], [2.471, 0.007, 22.005], [7.721, 9.384, 21.701], [1.705, 5.419, 15.424], [5.897, 8.046, 19.617], [4.219, 9.388, 21.707], [3.942, 1.541, 16.108], [0.72, 2.664, 23.112], [9.309, 9.479, 17.518], [9.472, 6.614, 23.459], [9.46, 4.233, 18.314], [9.471, 5.245, 21.991], [2.47, 5.251, 21.996], [4.087, 6.924, 19.367], [6.032, 0.2, 19.911], [5.974, 3.811, 23.53], [2.331, 8.118, 19.107], [2.584, 0.301, 19.925], [5.969, 6.617, 23.458], [0.722, 1.416, 21.524], [7.721, 2.662, 23.108], [2.491, 5.621, 19.884], [5.403, 1.404, 14.868], [9.469, 9.054, 23.517], [0.203, 3.379, 16.851], [6.794, 2.823, 14.629], [9.472, 0.001, 22.0], [6.133, 3.892, 16.08], [7.719, 6.658, 21.503], [4.095, 1.716, 19.378], [9.756, 2.643, 19.437], [4.7, 0.602, 17.819], [8.74, 2.803, 15.309], [7.467, 8.179, 17.56], [2.283, 9.284, 17.467], [0.572, 6.572, 16.209], [2.849, 3.09, 15.396], [2.357, 4.187, 17.377], [7.918, 7.069, 12.774], [6.916, 5.942, 13.649], [8.145, 6.772, 16.361], [6.928, 6.594, 15.207], [9.861, 1.204, 14.367], [4.194, 6.977, 14.881], [1.926, 7.778, 16.502], [3.607, 7.158, 16.448], [2.03, 4.149, 14.24], [7.875, 5.666, 17.807], [2.463, 6.966, 12.846], [0.732, 10.075, 18.046]]}, "run_times": ["melt and quench of 2 cells with the learned potential PET-MAD, 64 runs (164 atoms): 2,126 to 6,002 s each on 4 vCPUs (AMD EPYC, Intel Xeon).", "r²SCAN relaxation, 128 runs (164 atoms): 113 to 1,000 s each on 16 vCPUs (AMD EPYC, Intel Xeon).", "HSE06 single point, 4 runs (164 atoms): 379 to 558 s each on 16 vCPUs (AMD EPYC)."]}